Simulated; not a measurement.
{"formula": "C8H6BrCl3O", "space_group": "P-1", "property": "band gap under pressure", "method": {"name": "r²SCAN+rVV10, from cells of slightly less and more volume with the shape and atoms relaxed, at 0 K", "program": "dft", "known_error": "In our tests of r²SCAN on nine mostly stiff crystals without moments, the gap's dE/d ln V was on average 1.0 eV from the measured one and its dE/dP 7 meV per GPa, though a soft crystal's error per GPa can be many times that."}, "notes": ["Its molecules, chains or layers are only weakly bound to one another, so the modulus, and any slope per GPa, is rough.", "The remaining notes are on the crystal's structure and ground state.", "In a crystal of molecules, the gap in r²SCAN+rVV10 was typically 35 to 45% narrower than by G₀W₀ in our tests."], "caution": "Some of these results are doubtful; see the notes after them.", "values": {"gap_slope_with_pressure_meV_per_GPa": -82.9, "gap_slope_with_log_volume_eV": 0.91, "least_direct_gap_slope_with_log_volume_eV": 0.83, "hydrostatic_bulk_modulus_GPa": 11.0}, "structure": {"cell": {"a": 3.891, "b": 8.457, "c": 14.895, "alpha": 90.47, "beta": 94.37, "gamma": 92.71}, "sites": [["C", "2i", 0.014, 0.3037, 0.258], ["C", "2i", -0.0111, 0.8462, 0.703], ["C", "2i", 0.0695, 0.6457, 0.8997], ["C", "2i", 0.1078, 0.5719, 0.6926], ["C", "2i", 0.1062, 0.8729, 0.6185], ["C", "2i", 0.2086, 0.8031, 0.9391], ["C", "2i", 0.2253, 0.5949, 0.6077], ["C", "2i", 0.2221, 0.7458, 0.572], ["H", "2i", 0.0039, 0.8811, 0.9524], ["H", "2i", 0.0915, 0.4165, 0.0539], ["H", "2i", 0.1054, 0.9902, 0.5901], ["H", "2i", 0.2774, 0.5711, 0.8831], ["H", "2i", 0.3145, 0.496, 0.5708], ["H", "2i", 0.396, 0.8622, 0.8986], ["O", "2i", 0.1594, 0.328, 0.1791], ["Br", "2i", 0.45, 0.7638, 0.0569], ["Cl", "2i", 0.0995, 0.3839, 0.7364], ["Cl", "2i", 0.1591, 0.9978, 0.2379], ["Cl", "2i", 0.36, 0.7752, 0.465]], "relaxed_in": "r²SCAN+rVV10", "starting_structure": "a measured one from the Crystallography Open Database"}, "ground_state": {"method": "r²SCAN+rVV10", "program": "dft", "energy_above_hull_meV_per_atom": 247, "band_gap_eV": 3.88, "magnetic_order": "none"}, "notes_on_the_results": {"notes": ["With 2% less and more volume (steps of 0.02 in ln V), and the shape and atoms relaxed, the pressure changes by +0.24 and −0.20 GPa, which is a bulk modulus of 11.0 GPa. Each 1% of volume changes a by 0.42%, b by 0.27% and c by 0.30%, and the angles too.", "The r²SCAN+rVV10 gap changes by −18 meV when squeezed and by +18 meV when stretched, so dE/d ln V is 0.91 eV and dE/dP is −82.9 meV per GPa.", "The least direct gap changes by −17 meV when squeezed and by +16 meV when stretched, so its dE/d ln V is 0.83 eV and its dE/dP is −75.9 meV per GPa.", "A slope of under 1 eV in the volume is within the method's error, so even its sign is unsure.", "The remaining notes are on the crystal's structure and ground state.", "Its volume ends 8% smaller than in the measured structure from which it began. The calculation leaves out thermal and zero-point expansion."]}, "run_times": {"this_property": ["r²SCAN+rVV10 relaxation in a fixed cell, 11 runs (38 atoms, 84 k-points): from 26 s (1 step) to 2.0 min (7 steps) on 16 vCPUs, summing to 13 min.", "r²SCAN+rVV10 single point with band energies, 3 runs (38 atoms, 20 k-points, bands at 42 k-points): 14 to 21 s each on 16 vCPUs (Intel Xeon), summing to 50 s.", "Together these used 3.7 vCPU-hours."]}}